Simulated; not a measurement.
{"material": "WTeSe on MoSeS", "family": "stacked monolayers of transition-metal dichalcogenides", "design": {"first": "MoSeS", "second": "WTeSe"}, "what": "The band offsets of one monolayer on another. The barrier for an electron is the second sheet's conduction edge less the first's, and for a hole the first's valence edge less the second's. Where a sheet's two faces are of different elements, the one named last faces the other sheet. A polar sheet's free structure may be given either way up. No sheet's stability was tested. Structures are Cartesian, in Å.", "method": "Each free sheet is relaxed in r²SCAN+rVV10 within its structure type, after a rough relaxation in PBEsol. Its band edges against the vacuum are HSE06's, with r²SCAN's shift by spin–orbit coupling. A slightly strained common cell, relaxed in r²SCAN+rVV10, adds the dipole that joining makes. It stands for a twisted or incommensurate stack, on which the spacing and binding depend. The sheets' mixing of states and screening of each other are left out, as are excitons, and an alloy is one ordered cell. All is in VASP, without spin polarisation.", "check_against_measurements": {"summary": "Five measured barriers for electrons, all between dichalcogenides of Mo, W or Pt, were missed by 0.07 eV on average, and the difference between two that share a sheet by 0.13 eV, against 0.29 for predicting no change. Three are differences of excitons' energies that neglect their binding, so are probably too small (Baranowski 2017, Catanzaro 2023, Zhao 2024), one is converted from a valence offset (Li 2021, with Goryca 2019's gaps), and the only one from tunnelling spectra was missed by 0.26 eV (Zhang 2025). No polar sheet, no sheet of Zr, Hf or Pd, and no gap or binding energy was checked.", "properties": {"barrier for electrons": {"bar": "missed, with only five measured junctions and four independent changes, where it asks for six of each (their error in a change was 0.13 eV, against 0.29 for predicting none)", "least_change_taken_as_resolved": "0.3 eV"}}, "failed": {"barrier for holes": "an error in a change of 1.12 eV, against a bar of 0.35 and 1.07 for predicting no change, mostly through three doubtful measurements among nine"}}, "first": {"name": "MoSeS", "formula": "MoSeS", "structure_type": "trigonal prisms, like MoS₂", "edges_against_the_facing_vacuum_eV": {"r2SCAN": {"valence": -6.197, "conduction": -4.538}, "HSE06": {"valence": -6.444, "conduction": -4.41}, "HSE06_with_spin_orbit_shift": {"valence": -6.354, "conduction": -4.416}}, "edges_in_this_cell's_zone": ["K", "K"], "gap_eV": 1.938, "least_direct_gap_eV": 1.938, "vacuum_rise_from_far_to_facing_side_eV": 0.748, "before_relaxing": {"symbols": ["S", "Mo", "Se"], "cell": [[3.1571, 0.0, 0.0], [-1.57855, 2.734129, 0.0], [0.0, 0.0, 17.374148]], "positions": [[-0.0, 1.822753, 7.0], [0.0, 0.0, 8.576602], [-0.0, 1.822753, 10.374148]]}, "relaxed": {"symbols": ["S", "Mo", "Se"], "cell": [[3.239897, 0.0, 0.0], [-1.619949, 2.805833, 0.0], [0.0, 0.0, 17.215508]], "positions": [[-0.0, 1.870555, 7.0], [-0.0, 0.0, 8.522285], [-0.0, 1.870555, 10.215508]]}}, "second": {"name": "WTeSe", "formula": "WTeSe", "structure_type": "trigonal prisms, like MoS₂", "edges_against_the_facing_vacuum_eV": {"r2SCAN": {"valence": -5.487, "conduction": -4.011}, "HSE06": {"valence": -5.675, "conduction": -3.876}, "HSE06_with_spin_orbit_shift": {"valence": -5.42, "conduction": -3.926}}, "edges_in_this_cell's_zone": ["K", "K"], "gap_eV": 1.493, "least_direct_gap_eV": 1.493, "vacuum_rise_from_far_to_facing_side_eV": 0.772, "before_relaxing": {"symbols": ["Se", "W", "Te"], "cell": [[3.3667, 0.0, 0.0], [-1.68335, 2.915648, 0.0], [0.0, 0.0, 17.626594]], "positions": [[-0.0, 1.943765, 7.0], [0.0, 0.0, 8.681272], [-0.0, 1.943765, 10.626594]]}, "relaxed": {"symbols": ["Se", "W", "Te"], "cell": [[3.420132, 0.0, 0.0], [-1.710066, 2.961921, 0.0], [0.0, 0.0, 17.471381]], "positions": [[-0.0, 1.974614, 7.0], [-0.0, 0.0, 8.614194], [-0.0, 1.974614, 10.471381]]}}, "alignment": "type II, with electrons in MoSeS and holes in WTeSe, 1.08 eV apart", "barriers_from_first_into_second_eV": {"electron": 0.417, "hole": -0.862}, "stack": {"principal_strains": [[0.0071, 0.0071], [-0.007, -0.007]], "spacing_A": 3.431, "rigid_binding_meV_per_A2": 17.59, "rise_of_second_sheet_by_the_dipole_eV": -0.072, "before_relaxing": {"symbols": ["S", "Mo", "Se", "S", "Mo", "Se", "S", "Mo", "Se", "S", "Mo", "Se", "S", "Mo", "Se", "S", "Mo", "Se", "S", "Mo", "Se", "S", "Mo", "Se", "S", "Mo", "Se", "S", "Mo", "Se", "S", "Mo", "Se", "S", "Mo", "Se", "S", "Mo", "Se", "Se", "W", "Te", "Se", "W", "Te", "Se", "W", "Te", "Se", "W", "Te", "Se", "W", "Te", "Se", "W", "Te", "Se", "W", "Te", "Se", "W", "Te", "Se", "W", "Te", "Se", "W", "Te", "Se", "W", "Te", "Se", "W", "Te"], "cell": [[11.764943, 0.0, 0.0], [-5.882472, 10.188739, 0.0], [0.0, 0.0, 24.025889]], "positions": [[-1.357494, 8.098741, 10.215508], [-2.714987, 9.404989, 8.693223], [-1.357494, 8.098741, 7.0], [1.809991, 7.314992, 10.215508], [0.452498, 8.62124, 8.693223], [1.809991, 7.314992, 7.0], [4.977475, 6.531243, 10.215508], [3.619982, 7.837491, 8.693223], [4.977475, 6.531243, 7.0], [8.14496, 5.747494, 10.215508], [6.787467, 7.053742, 8.693223], [8.14496, 5.747494, 7.0], [-0.452498, 4.963744, 10.215508], [-1.809991, 6.269993, 8.693223], [-0.452498, 4.963744, 7.0], [2.714986, 4.179995, 10.215508], [1.357493, 5.486244, 8.693223], [2.714986, 4.179995, 7.0], [5.882471, 3.396246, 10.215508], [4.524978, 4.702495, 8.693223], [5.882471, 3.396246, 7.0], [9.049956, 2.612497, 10.215508], [7.692463, 3.918746, 8.693223], [9.049956, 2.612497, 7.0], [0.452497, 1.828748, 10.215508], [-0.904996, 3.134996, 8.693223], [0.452497, 1.828748, 7.0], [3.619982, 1.044999, 10.215508], [2.262489, 2.351247, 8.693223], [3.619982, 1.044999, 7.0], [6.787467, 0.26125, 10.215508], [5.429974, 1.567498, 8.693223], [6.787467, 0.26125, 7.0], [4.07248, 9.666239, 10.215508], [8.597458, 0.783749, 8.693223], [4.07248, 9.666239, 7.0], [-4.524979, 8.88249, 10.215508], [0.0, 0.0, 8.693223], [-4.524979, 8.88249, 7.0], [8.153295, 0.17, 13.554508], [9.133707, 1.868123, 15.168702], [8.153295, 0.17, 17.025889], [5.21206, 5.264369, 13.554508], [6.192472, 6.962492, 15.168702], [5.21206, 5.264369, 17.025889], [5.21206, 1.868123, 13.554508], [6.192472, 3.566246, 15.168702], [5.21206, 1.868123, 17.025889], [-0.670412, 8.660615, 13.554508], [6.192472, 0.17, 15.168702], [-0.670412, 8.660615, 17.025889], [2.270824, 6.962492, 13.554508], [3.251236, 8.660615, 15.168702], [2.270824, 6.962492, 17.025889], [2.270824, 3.566246, 13.554508], [3.251236, 5.264369, 15.168702], [2.270824, 3.566246, 17.025889], [2.270824, 0.17, 13.554508], [3.251236, 1.868123, 15.168702], [2.270824, 0.17, 17.025889], [-0.670412, 5.264369, 13.554508], [0.31, 6.962492, 15.168702], [-0.670412, 5.264369, 17.025889], [-0.670412, 1.868123, 13.554508], [0.31, 3.566246, 15.168702], [-0.670412, 1.868123, 17.025889], [5.21206, 8.660615, 13.554508], [0.31, 0.17, 15.168702], [5.21206, 8.660615, 17.025889], [-3.611648, 6.962492, 13.554508], [-2.631236, 8.660615, 15.168702], [-3.611648, 6.962492, 17.025889], [8.153295, 3.566246, 13.554508], [-2.631236, 5.264369, 15.168702], [8.153295, 3.566246, 17.025889]]}, "relaxed": {"symbols": ["S", "Mo", "Se", "S", "Mo", "Se", "S", "Mo", "Se", "S", "Mo", "Se", "S", "Mo", "Se", "S", "Mo", "Se", "S", "Mo", "Se", "S", "Mo", "Se", "S", "Mo", "Se", "S", "Mo", "Se", "S", "Mo", "Se", "S", "Mo", "Se", "S", "Mo", "Se", "Se", "W", "Te", "Se", "W", "Te", "Se", "W", "Te", "Se", "W", "Te", "Se", "W", "Te", "Se", "W", "Te", "Se", "W", "Te", "Se", "W", "Te", "Se", "W", "Te", "Se", "W", "Te", "Se", "W", "Te", "Se", "W", "Te"], "cell": [[11.764943, 0.0, 0.0], [-5.882472, 10.188739, 0.0], [0.0, 0.0, 24.122549]], "positions": [[-1.360894, 8.096789, 10.197935], [-2.715883, 9.405375, 8.686654], [-1.357325, 8.098582, 7.000474], [1.807062, 7.317609, 10.194414], [0.450993, 8.621766, 8.684782], [1.809786, 7.314772, 7.000177], [4.975736, 6.533192, 10.202355], [3.620063, 7.838124, 8.685929], [4.978059, 6.531178, 7.000754], [8.145977, 5.743555, 10.202101], [6.787866, 7.053819, 8.687397], [8.145247, 5.747658, 7.000705], [-0.45097, 4.960447, 10.192339], [-1.810461, 6.269216, 8.684721], [-0.452416, 4.964007, 7.0], [2.717439, 4.18425, 10.197316], [1.357935, 5.486612, 8.683609], [2.71471, 4.180105, 7.000201], [5.883554, 3.396678, 10.206851], [4.526172, 4.703369, 8.685794], [5.882493, 3.396302, 7.001851], [9.051604, 2.611075, 10.202975], [7.692908, 3.917969, 8.686206], [9.049721, 2.612044, 7.0007], [0.45604, 1.829367, 10.201798], [-0.904569, 3.133518, 8.684951], [0.45252, 1.828581, 7.000868], [3.622014, 1.045419, 10.204045], [2.263129, 2.351666, 8.686091], [3.619654, 1.045491, 7.000847], [6.784338, 0.260951, 10.203664], [5.429712, 1.568043, 8.6864], [6.787411, 0.260964, 7.000743], [4.070376, 9.667265, 10.204497], [8.596959, 0.783049, 8.68663], [4.072588, 9.66619, 7.001104], [-4.524604, 8.881581, 10.205321], [7.9e-05, -0.00039, 8.687807], [-4.525134, 8.882476, 7.001229], [8.154457, 0.170787, 13.630008], [9.133152, 1.868665, 15.255204], [8.153167, 0.169979, 17.122028], [5.212645, 5.260909, 13.630448], [6.192359, 6.962223, 15.254261], [5.211706, 5.26453, 17.122021], [5.212906, 1.86774, 13.628388], [6.191969, 3.565926, 15.255403], [5.212099, 1.867934, 17.122118], [-0.666825, 8.663883, 13.633617], [6.193577, 0.171004, 15.255386], [-0.670273, 8.660353, 17.12222], [2.273731, 6.96005, 13.636907], [3.252265, 8.661267, 15.255016], [2.27085, 6.962337, 17.122504], [2.268968, 3.562881, 13.635065], [3.251616, 5.263302, 15.255767], [2.270857, 3.566235, 17.122313], [2.270589, 0.170738, 13.629407], [3.251697, 1.866862, 15.255164], [2.270574, 0.169979, 17.121797], [-0.672476, 5.266599, 13.638758], [0.310652, 6.963119, 15.256506], [-0.670554, 5.264457, 17.122549], [-0.674654, 1.86851, 13.631536], [0.309176, 3.565835, 15.256024], [-0.670172, 1.868062, 17.122103], [5.212878, 8.65936, 13.629221], [0.309711, 0.170094, 15.253745], [5.212183, 8.660564, 17.121734], [-3.611196, 6.964951, 13.630922], [-2.631058, 8.661401, 15.254649], [-3.611531, 6.962373, 17.122031], [8.15087, 3.567678, 13.629943], [-2.632835, 5.265328, 15.255556], [8.153522, 3.566274, 17.122081]]}}, "run_times": ["r²SCAN+rVV10 relaxation of a free sheet in VASP, on 10×10 k-points (3 atoms): 259 s on 16 vCPUs (AMD EPYC).", "r²SCAN and HSE06 bands of a free sheet in VASP, on 18×18 k-points, 2 runs (3 atoms): 241 to 279 s each on 16 vCPUs (Intel Xeon).", "r²SCAN bands of a free sheet with spin–orbit coupling in VASP, on 36×36 k-points, 2 runs (3 atoms): 333 to 435 s each on 16 vCPUs (AMD EPYC, Intel Xeon).", "r²SCAN+rVV10 relaxation of a free sheet in VASP, on 9×9 k-points (3 atoms): 325 s on 16 vCPUs (Intel Xeon).", "r²SCAN+rVV10 search for the stack's spacing in VASP, on 2×2 k-points (75 atoms): 2,774 s on 60 vCPUs (Intel Xeon).", "r²SCAN+rVV10 relaxation of the stack in VASP, on 2×2 k-points (75 atoms): 2,228 s on 60 vCPUs (Intel Xeon).", "r²SCAN+rVV10 energy and dipole of the stack in VASP, on 2×2 k-points (75 atoms): 890 s on 60 vCPUs (AMD EPYC).", "r²SCAN+rVV10 energy and dipole of the stack's lower sheet in VASP, on 2×2 k-points (39 atoms): 1,383 s on 60 vCPUs (AMD EPYC).", "r²SCAN+rVV10 energy and dipole of the stack's upper sheet in VASP, on 2×2 k-points (36 atoms): 672 s on 60 vCPUs (Intel Xeon)."]}